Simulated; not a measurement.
{"formula": "SrCaSb", "space_group": "I4/mmm", "property": "spin–orbit splittings at the band edges", "method": {"name": "r²SCAN with spin–orbit coupling", "program": "dft", "known_error": "In our tests on 11 semiconductors with no atom heavier than tellurium, r²SCAN's split-off energies were typically 5% under the measured ones (in Carrier and Wei, arXiv:cond-mat/0403409), while its gaps are usually too narrow, and its spin splittings have had only one test against measurement (Sakano et al., arXiv:1205.3005)."}, "notes": ["The bands, and so the gap, were made self-consistent with spin–orbit coupling, with no atom moved.", "The crystal has an inversion, which with time reversal keeps every level twofold, so no band's spins are split.", "Coordinates of k are in the reciprocal axes of the conventional cell."], "caution": "The crystal's structure or ground state is in some doubt; see the notes after the results.", "values": {"r²SCAN_gap_without_the_coupling_eV": 0.33, "r²SCAN_gap_with_the_coupling_eV": 0.33, "valence_top_at": "near k = (0.38, 0.37, 0.99)", "conduction_bottom_at": "zone-boundary point k = (0, 0, 1)", "valence_spin_splitting_meV": 0, "valence_spin_splitting_coefficient_α_eV_Å": 0, "conduction_spin_splitting_meV": 0, "conduction_spin_splitting_coefficient_α_eV_Å": 0}, "structure": {"cell": {"a": 4.866, "c": 17.274}, "sites": [["Sr", "4e", 0, 0, 0.1744], ["Ca", "4c", 0, 0.5, 0], ["Sb", "4e", 0, 0, 0.3692]], "relaxed_in": "r²SCAN+rVV10", "starting_structure": "a calculated one from the Alexandria database"}, "ground_state": {"method": "r²SCAN+rVV10", "program": "dft", "energy_above_hull_meV_per_atom": 0, "magnetic_order": "none"}, "notes_on_the_results": {"notes": ["Without the coupling, neither edge is a threefold level that lies clear of the other bands, so no split-off energy is given.", "The remaining notes are on the crystal's structure and ground state.", "In r²SCAN+rVV10, a gap as narrow as this crystal's is often half the real one, or less."]}, "run_times": {"this_property": ["r²SCAN single point, 2 runs (6 atoms): 6 s (75 k-points) and 10 s (243 k-points) on 4 vCPUs (AMD EPYC).", "r²SCAN single point with band energies, 2 runs (6 atoms, 147 k-points): 8 s (bands at 23 k-points) and 16 s (bands at 62 k-points) on 4 vCPUs (AMD EPYC).", "r²SCAN+SOC single point with band energies (6 atoms, 64 k-points, with a search for the band edges over many further k-points): 8 s on 16 vCPUs (AMD EPYC).", "Together these used 4.8 vCPU-minutes."]}}